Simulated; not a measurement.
{"material": "amorphous SiO₂/largely crystalline HfO₂ with an oxide layer of 75% Lu and 25% Sn", "family": "dipole layers between amorphous silica and largely crystalline hafnia", "design": {"dopant": "Sn", "codopant": "Lu", "share": 75}, "added_cations_1e14_per_cm2": {"Lu": 5.44, "Sn": 1.81}, "method": "Learned potentials made this structure. NEP89 quenched the two films, and PET-MAD relaxed them, and then, with every mass set to 25 u, melted the middle of the stack at 5000 K, held it at 3200 K for 4.5 ps, cooled it to 1400 K in 9 ps and then to 100 K, and relaxed it. r²SCAN at 500 eV (PAW, Γ point, dipole correction) then relaxed it for up to 12 steps, towards 0.12 eV/Å. Atoms tagged 0 stayed where the potentials put them, and those tagged 2 moved as one body. The undoped stacks' and crystalline oxides' values were calculated beforehand in the DFT code, with the same PAW files. A threshold shift is the vacuum step of a blank, which is the same stack with a layer of HfO₂, less this stack's.", "check_against_measurements": "This method missed its check: for six elements, differences between mean shifts were 0.32 V off, where 0.25 was allowed and predicting no change gives 0.44. That supports a large change's direction, and not its size. The other quantities are unchecked. No measured shift was compared for Lu. No measured shift was compared for Sn.", "limits": "There is no silicon channel, gate metal or fixed charge, and the layer was put at the interface by hand. The potentials have no explicit long-range electrostatics. PET-MAD's energies favour large dipoles more than r²SCAN's do, so it probably exaggerates differences between layers. The slab's free faces can set its gap. The melt's height is fixed by an assumed volume for each oxide, which the added thickness mostly repeats.", "note": "This is one small glass. Its step scatters from glass to glass by 0.6 to 1.2 V, depending on the layer, so only the mean of many is a prediction. A state's shares are as the DFT code divides it among the atoms, and another division would give other shares.", "zero_of_the_shifts": "The blank only adds HfO₂ to HfO₂, which should shift nothing, yet its vacuum step lies 0.26 ± 0.05 V from that of the stack with no layer, for an unknown cause. So the zero of these shifts is unsure by about that much, and those from the blank were mostly more negative than the measured ones.", "threshold_shift_of_all_cells_V": {"mean": -0.332, "standard_error": 0.072, "cells": 120, "mean_from_the_stack_with_no_layer": -0.061}, "r2SCAN": {"vacuum_step_hafnia_less_silica_eV": -1.152, "slab_gap_eV": 3.103, "highest_filled_state_shares": {"O": 0.95, "Si": 0.0, "Hf": 0.05, "Sn": 0.0, "Lu": 0.0}, "lowest_empty_state_shares": {"O": 0.58, "Si": 0.03, "Hf": 0.03, "Sn": 0.34, "Lu": 0.02}, "threshold_shift_V": -0.754, "largest_force_left_eV_per_angstrom": 0.072, "dopants": {"Lu": {"effective_coordination_number": 5.23, "oxygen_bond_angstrom": 2.209, "share_of_its_oxygens_on_Si": 0.36, "share_of_its_oxygens_on_Hf": 0.68}, "Sn": {"effective_coordination_number": 5.05, "oxygen_bond_angstrom": 2.027, "share_of_its_oxygens_on_Si": 0.6, "share_of_its_oxygens_on_Hf": 0.4}}, "Si_O_Si_bridges": 42, "oxygens_on_one_Si": 12, "O_O_bonds": 0}, "structure_from_the_learned_potentials": {"cell_angstrom": [10.5, 10.5, 29.0], "elements": "O O O O O Si O Si O O O O Si O Si O Si O Si O O O O Si O Si Si Si O Si O O O Si O Si Si O Si Si O O Si O O Si O Si O O O O O O O Si Si O O O O Si O O O O O O Si O O Si O Hf O O O O Hf Hf O O Hf O O Hf O O Hf O Hf O O O O O Hf O Hf O O O O O O O Hf O O O Hf Hf Hf O O Hf O Hf Hf O O O Hf Hf Hf O O O O O O Hf Hf Hf O O Hf O O O O O O Hf O O Sn O Lu O Lu O O Lu Sn O Lu O Lu O Lu O O O O", "tags": "000101110101011001100000000101101110000000101101110011000101111110111101122221211211221121212222121122221221211221121212221111222112111211111212111111111111111111111", "positions_angstrom": [[1.98, 3.914, 7.864], [7.871, 2.614, 7.982], [5.545, 5.747, 6.486], [4.799, 8.081, 10.204], [4.013, 0.08, 5.906], [1.048, 1.711, 11.811], [3.444, 4.257, 10.618], [1.946, 4.619, 11.163], [9.98, 6.447, 5.104], [7.308, 1.111, 12.233], [4.756, 4.007, 8.253], [5.439, 2.551, 10.645], [0.583, 4.335, 8.593], [7.068, 9.156, 10.033], [4.132, 9.174, 11.202], [0.914, 9.46, 8.843], [7.845, 2.907, 6.367], [1.225, 3.318, 11.827], [1.99, 0.02, 9.431], [8.814, 4.104, 5.845], [8.344, 1.584, 5.531], [6.611, 7.559, 8.163], [1.002, 4.284, 5.45], [5.262, 9.753, 6.522], [1.362, 9.98, 6.329], [8.335, 0.04, 6.054], [10.143, 5.045, 5.944], [8.745, 0.645, 11.536], [5.351, 8.254, 5.898], [8.899, 6.187, 15.402], [7.963, 6.776, 10.995], [2.798, 0.661, 8.157], [7.099, 4.638, 12.5], [7.714, 8.388, 11.339], [2.188, 1.156, 12.829], [9.176, 7.733, 5.742], [5.084, 4.227, 6.684], [10.095, 8.07, 7.039], [2.203, 3.553, 6.276], [0.196, 9.522, 7.394], [6.27, 3.27, 6.116], [4.989, 9.603, 8.109], [5.734, 1.4, 11.79], [9.394, 0.018, 7.309], [8.654, 1.391, 10.104], [4.892, 3.966, 9.899], [2.123, 1.965, 5.971], [3.897, 7.54, 13.908], [3.282, 5.283, 18.66], [3.834, 8.454, 12.59], [6.756, 10.362, 6.393], [8.835, 9.25, 5.125], [2.83, 0.884, 15.654], [4.397, 6.027, 13.839], [10.26, 2.956, 8.766], [2.582, 0.539, 6.558], [6.294, 7.138, 6.615], [2.784, 9.643, 10.499], [7.734, 7.048, 5.934], [8.82, 5.431, 16.833], [8.357, 4.137, 10.191], [7.379, 5.201, 11.035], [8.934, 9.517, 11.562], [1.919, 5.753, 12.312], [1.308, 1.196, 10.303], [10.331, 5.324, 7.547], [5.952, 5.144, 10.218], [0.99, 5.097, 9.949], [8.74, 2.804, 9.323], [5.033, 0.018, 11.35], [3.7, 4.014, 5.867], [5.86, 8.621, 9.105], [2.106, 3.781, 14.774], [1.887, 7.371, 22.368], [5.384, 0.688, 23.896], [0.136, 1.001, 22.07], [5.383, 3.495, 23.834], [3.562, 7.865, 17.808], [8.888, 2.121, 22.363], [3.516, 9.487, 16.341], [0.162, 7.98, 17.975], [1.884, 0.688, 23.891], [1.504, 0.954, 17.396], [8.583, 9.517, 17.99], [5.388, 8.748, 23.842], [5.388, 7.372, 22.373], [8.875, 7.56, 20.232], [9.249, 7.77, 15.341], [3.638, 10.036, 23.468], [2.025, 2.727, 20.14], [0.138, 10.038, 23.466], [0.49, 0.304, 19.064], [3.636, 1.002, 22.076], [8.887, 5.935, 23.893], [5.382, 5.934, 23.896], [7.141, 8.78, 21.891], [1.668, 6.695, 18.294], [0.136, 6.254, 22.074], [5.225, 1.074, 18.37], [8.062, 10.152, 15.293], [1.885, 5.934, 23.889], [3.636, 6.255, 22.073], [1.883, 3.495, 23.829], [7.136, 6.256, 22.081], [9.126, 2.274, 20.278], [3.63, 3.524, 21.879], [0.134, 4.784, 23.458], [5.317, 7.503, 20.172], [0.136, 8.775, 21.888], [6.752, 7.543, 17.964], [8.919, 1.048, 18.66], [3.632, 4.785, 23.46], [5.385, 2.12, 22.367], [7.278, 3.292, 15.579], [0.483, 5.182, 18.84], [7.138, 10.038, 23.472], [4.542, 3.171, 15.252], [1.885, 2.12, 22.36], [0.221, 3.455, 19.785], [1.89, 8.746, 23.837], [8.885, 3.496, 23.832], [0.131, 3.526, 21.875], [10.296, 8.951, 19.79], [5.204, 6.419, 18.312], [3.408, 4.148, 16.642], [8.663, 10.182, 20.214], [7.134, 3.529, 21.881], [7.137, 1.006, 22.082], [8.888, 8.747, 23.845], [9.423, 3.134, 18.08], [5.183, 2.102, 20.196], [7.135, 4.785, 23.465], [4.057, 3.703, 19.818], [7.234, 8.656, 19.626], [5.672, 9.99, 19.464], [8.891, 0.689, 23.893], [9.791, 9.376, 16.437], [1.799, 7.807, 20.079], [5.826, 4.706, 19.196], [7.408, 6.238, 14.799], [4.764, 8.449, 15.011], [3.645, 8.778, 21.886], [4.167, 2.803, 17.97], [8.888, 7.374, 22.374], [1.815, 5.641, 16.442], [10.056, 0.936, 16.752], [1.645, 5.714, 14.253], [7.099, 1.705, 17.836], [6.704, 1.3, 15.277], [1.656, 2.954, 17.355], [7.357, 3.948, 17.588], [2.386, 7.546, 14.566], [10.052, 1.274, 12.298], [7.01, 8.38, 14.727], [3.267, 2.104, 14.153], [5.256, 0.175, 16.467], [0.086, 4.158, 16.618], [6.877, 8.442, 12.711], [6.044, 4.67, 14.293], [10.167, 5.384, 14.679], [3.739, 8.991, 19.771], [5.14, 5.279, 16.617], [1.42, 9.564, 16.451], [5.162, 1.764, 13.304], [3.286, 0.045, 18.224]]}, "structure_after_r2SCAN": {"cell_angstrom": [10.5, 10.5, 29.0], "elements": "O O O O O Si O Si O O O O Si O Si O Si O Si O O O O Si O Si Si Si O Si O O O Si O Si Si O Si Si O O Si O O Si O Si O O O O O O O Si Si O O O O Si O O O O O O Si O O Si O Hf O O O O Hf Hf O O Hf O O Hf O O Hf O Hf O O O O O Hf O Hf O O O O O O O Hf O O O Hf Hf Hf O O Hf O Hf Hf O O O Hf Hf Hf O O O O O O Hf Hf Hf O O Hf O O O O O O Hf O O Sn O Lu O Lu O O Lu Sn O Lu O Lu O Lu O O O O", "tags": "000101110101011001100000000101101110000000101101110011000101111110111101122221211211221121212222121122221221211221121212221111222112111211111212111111111111111111111", "positions_angstrom": [[1.98, 3.914, 7.864], [7.871, 2.614, 7.982], [5.545, 5.747, 6.486], [4.822, 8.128, 10.197], [4.013, 0.08, 5.906], [1.094, 1.793, 11.797], [3.499, 4.276, 10.593], [1.999, 4.691, 11.094], [9.98, 6.447, 5.104], [7.361, 1.187, 12.289], [4.756, 4.007, 8.253], [5.578, 2.672, 10.599], [0.583, 4.335, 8.593], [7.104, 9.177, 10.033], [4.213, 9.316, 11.116], [0.914, 9.46, 8.843], [7.845, 2.907, 6.367], [1.287, 3.398, 11.783], [1.976, 0.04, 9.428], [8.814, 4.104, 5.845], [8.344, 1.584, 5.531], [6.611, 7.559, 8.163], [1.002, 4.284, 5.45], [5.262, 9.753, 6.522], [1.362, 9.98, 6.329], [8.335, 0.04, 6.054], [10.143, 5.045, 5.944], [8.801, 0.722, 11.547], [5.351, 8.254, 5.898], [9.219, 6.457, 15.218], [7.999, 6.868, 10.995], [2.798, 0.661, 8.157], [7.166, 4.702, 12.41], [7.762, 8.474, 11.374], [2.232, 1.274, 12.831], [9.176, 7.733, 5.742], [5.084, 4.227, 6.684], [10.095, 8.07, 7.039], [2.203, 3.553, 6.276], [0.196, 9.522, 7.394], [6.27, 3.27, 6.116], [4.989, 9.603, 8.109], [5.803, 1.485, 11.695], [9.394, 0.018, 7.309], [8.621, 1.481, 10.138], [4.95, 4.046, 9.874], [2.123, 1.965, 5.971], [4.034, 7.808, 13.857], [3.694, 5.581, 18.457], [4.068, 8.761, 12.585], [6.756, 10.362, 6.393], [8.835, 9.25, 5.125], [3.239, 1.272, 15.584], [4.328, 6.221, 13.787], [10.26, 2.956, 8.766], [2.582, 0.539, 6.558], [6.294, 7.138, 6.615], [2.804, 9.704, 10.499], [7.734, 7.048, 5.934], [9.149, 5.648, 16.622], [8.388, 4.244, 10.102], [7.424, 5.302, 10.959], [8.996, 9.61, 11.525], [2.022, 5.884, 12.156], [1.299, 1.222, 10.3], [10.331, 5.324, 7.547], [5.983, 5.258, 10.16], [1.007, 5.143, 9.906], [8.736, 2.861, 9.31], [5.132, 0.158, 11.096], [3.7, 4.014, 5.867], [5.895, 8.641, 9.101], [2.183, 3.969, 14.669], [2.356, 7.673, 22.116], [5.854, 0.99, 23.644], [0.606, 1.303, 21.817], [5.852, 3.797, 23.582], [3.946, 8.164, 17.614], [9.357, 2.423, 22.111], [3.885, 9.807, 16.193], [0.621, 8.299, 17.733], [2.354, 0.99, 23.639], [1.92, 1.279, 17.254], [9.031, 9.793, 17.752], [5.857, 9.05, 23.59], [5.857, 7.674, 22.12], [9.299, 7.853, 19.957], [9.536, 8.042, 15.261], [4.107, 10.339, 23.215], [2.505, 2.996, 19.928], [0.607, 10.341, 23.213], [0.93, 0.583, 18.884], [4.105, 1.304, 21.824], [9.356, 6.238, 23.641], [5.851, 6.236, 23.644], [7.61, 9.082, 21.639], [2.064, 6.977, 18.106], [0.605, 6.556, 21.822], [5.667, 1.367, 18.127], [8.444, 10.447, 15.069], [2.354, 6.237, 23.637], [4.105, 6.557, 21.821], [2.352, 3.797, 23.576], [7.605, 6.558, 21.828], [9.607, 2.555, 20.044], [4.099, 3.827, 21.626], [0.603, 5.086, 23.206], [5.807, 7.787, 19.891], [0.605, 9.077, 21.636], [7.05, 7.965, 17.522], [9.337, 1.347, 18.44], [4.102, 5.087, 23.208], [5.854, 2.422, 22.115], [7.426, 3.495, 15.383], [0.87, 5.502, 18.673], [7.607, 10.34, 23.22], [4.68, 3.579, 14.884], [2.354, 2.422, 22.108], [0.696, 3.726, 19.509], [2.359, 9.048, 23.585], [9.354, 3.798, 23.58], [0.6, 3.828, 21.623], [10.736, 9.241, 19.554], [5.591, 6.741, 18.035], [3.727, 4.427, 16.452], [9.082, 10.461, 19.968], [7.604, 3.831, 21.629], [7.606, 1.308, 21.83], [9.357, 9.049, 23.593], [9.803, 3.414, 17.848], [5.633, 2.406, 19.934], [7.604, 5.088, 23.212], [4.498, 3.994, 19.576], [7.68, 8.957, 19.326], [6.116, 10.29, 19.218], [9.36, 0.991, 23.641], [10.217, 9.696, 16.183], [2.241, 8.095, 19.863], [6.255, 5.025, 18.902], [7.723, 6.502, 14.628], [4.989, 8.581, 14.955], [4.114, 9.08, 21.634], [4.594, 3.094, 17.706], [9.357, 7.676, 22.121], [2.185, 5.913, 16.257], [10.494, 1.242, 16.567], [1.99, 5.963, 14.092], [7.529, 1.972, 17.715], [7.015, 1.522, 14.802], [1.988, 3.294, 17.318], [7.729, 4.156, 17.398], [2.485, 7.877, 14.386], [10.091, 1.383, 12.303], [7.273, 8.64, 14.882], [3.378, 2.375, 13.976], [5.696, 0.425, 16.185], [0.445, 4.412, 16.353], [7.007, 8.586, 12.79], [6.241, 5.001, 14.237], [10.484, 5.694, 14.485], [4.195, 9.281, 19.54], [5.431, 5.596, 16.359], [1.838, 9.905, 16.241], [5.176, 1.771, 13.178], [3.719, 0.35, 18.045]]}, "run_times": ["melt and quench of 2 cells with the learned potential PET-MAD, 64 runs (165 atoms): 3,863 to 7,156 s each on 4 vCPUs (AMD EPYC).", "r²SCAN relaxation, 128 runs (165 atoms): 141 to 1,082 s each on 16 vCPUs (AMD EPYC, Intel Xeon).", "HSE06 single point, 4 runs (165 atoms): 471 to 678 s each on 16 vCPUs (AMD EPYC)."]}